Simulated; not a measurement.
{"formula": "KPbCoCl5", "space_group": "C2/c", "property": "orbital make-up of the electronic states", "method": {"name": "r²SCAN+U+rVV10 (U = 2.3 eV on Co), with Löwdin's projections of the states", "program": "our DFT code", "known_error": "In our tests on eleven compounds of Cr to Ni, VASP's U, which acts on other orbitals than our DFT code's, gave the d states 1 to 9 points more of the valence edge, in one made the lowest empty state another band's, and moved the d states' centre up by up to 0.4 eV and the anion's p down by up to 0.6 in the five where those were compared, while another choice of orbitals often changes a share by 10 to 60% of itself."}, "notes": ["Our DFT code projects the states on free atoms' orbitals, made orthogonal by Löwdin's method, and our own script averages over energy, so counts and shares are approximate.", "A shell's centre is the mean energy of the middle 80% of its filled states, over all its element's atoms, and its marks are the means around their 10% and 90% points. Its count includes its share of the bonds, so a formally empty shell has one too.", "Energies are from the valence-band top, and states are counted down to −12 eV, or −17 for K 3p, Pb 6s, Pb 6p and Cl 3p. A shell may have gaps between its marks, so its centre is a mean and needn't be a level. Weight in a distant band can pull a mark far out, and the centre too.", "The U lowers the filled states of the shell that it acts on and raises the empty ones, so these figures depend on its size.", "The shares of the highest filled and the lowest empty state are means over any states that are degenerate with them. Those within 0.3 eV can differ, since a flatter band nearby can outweigh that state.", "The rest of the states lies in shells that aren't named, such as most elements' outer s, or in no orbital, as between the atoms. Most metals' empty p shells aren't projected on, so their neighbours' counts and shares take in part of that weight.", "These states are calculated without spin–orbit coupling, which would split Pb 6p.", "The remaining notes are on the crystal's structure and ground state.", "In our tests on five chlorides and bromides, the gap in r²SCAN with a U was up to 1.5 eV too narrow.", "With spin–orbit coupling a gap in r²SCAN+U+rVV10 is usually too narrow, so it needn't be nearer the real one than the gap without.", "r²SCAN+U+rVV10 can choose the wrong magnetic order, or give one to a crystal that really has none."], "caution": "The crystal's structure or ground state is in some doubt; see the notes after the results.", "structure": {"cell": {"a": 8.876, "b": 12.108, "c": 9.693, "beta": 112.74}, "sites": [["K", "4e", 0, 0.3602, 0.25], ["Pb", "4a", 0, 0, 0], ["Co", "4e", 0, 0.684, 0.25], ["Cl", "4e", 0, 0.1113, 0.25], ["Cl", "8f", 0.1351, 0.2093, 0.6421], ["Cl", "8f", 0.1639, 0.4272, 0.9408]], "relaxed_in": "r²SCAN+U+rVV10 (U = 2.3 eV on Co)", "starting_structure": "a calculated one from the Alexandria database"}, "values": {"filled_shells": {"K 3p": {"electrons_per_atom": 6.0, "centre_eV": -12.06, "lower_mark_eV": -12.1, "upper_mark_eV": -12.0}, "Pb 6s": {"electrons_per_atom": 2.0, "centre_eV": -5.91, "lower_mark_eV": -7.8, "upper_mark_eV": -0.3}, "Pb 6p": {"electrons_per_atom": 1.2, "centre_eV": null, "lower_mark_eV": null, "upper_mark_eV": -1.7}, "Co 3d": {"electrons_per_atom": 7.2, "centre_eV": -3.25, "lower_mark_eV": -5.0, "upper_mark_eV": -0.8}, "Cl 3p": {"electrons_per_atom": 5.6, "centre_eV": -2.05, "lower_mark_eV": -3.7, "upper_mark_eV": -0.9}}, "shares_within_0.3_eV_of_the_valence_band_top_percent": {"Cl 3p": 73, "Pb 6s": 19, "Co 3d": 6, "Pb 6p": 1, "the rest": 1}, "shares_within_0.3_eV_of_the_conduction_band_bottom_percent": {"Co 3d": 83, "Cl 3p": 8, "Pb 6p": 3, "the rest": 5}, "shares_of_the_highest_filled_state_percent": {"Cl 3p": 76, "Pb 6s": 22, "Co 3d": 1, "the rest": 1}, "shares_of_the_lowest_empty_state_percent": {"Co 3d": 82, "Cl 3p": 6, "Pb 6p": 6, "the rest": 6}}, "ground_state": {"method": "r²SCAN+U+rVV10", "program": "our DFT code", "energy_above_hull_meV_per_atom": 69, "magnetic_order": "antiferromagnetic"}, "notes_on_the_results": {"notes": ["Part of Pb 6p lies far down, among the s bands, which pull its lower mark down to −14.4 eV, and can pull its centre too, which comes out at −4.61 eV, so neither is given as a value.", "The highest energy at which K 3p holds most of the states is −12.01 eV, and the next band begins 4.75 eV above that.", "The remaining notes are on the crystal's structure and ground state.", "The electrons with a U may settle in several states, and this is the lowest that a search found in this cell."]}, "run_times": {"this_property": ["Our DFT code, r²SCAN+U+rVV10 single point with density of states (16 atoms, 48 k-points, 448-point k-mesh for the density of states, spin-polarised): 4.8 min on 16 vCPUs (Intel Xeon)."]}}